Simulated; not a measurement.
{"formula": "NiBrCl2", "space_group": "P-1", "property": "band gap", "method": {"name": "HSE06, without phonons or spin–orbit coupling", "program": "dft", "known_error": "In our tests on 44 magnetic insulators of 3d metals, HSE06 missed the measured gap, mostly an edge of absorption, by 0.7 eV on average, and was usually too wide."}, "notes": ["The least direct gap is taken within one spin.", "Coordinates of k are in the reciprocal axes of the conventional cell.", "The remaining notes are on the crystal's structure and ground state.", "r²SCAN+U+rVV10 can choose the wrong magnetic order, or give one to a crystal that really has none."], "caution": "The crystal's structure or ground state is in some doubt; see the notes after the results.", "structure": {"cell": {"a": 3.552, "b": 5.912, "c": 9.354, "alpha": 82.77, "beta": 84.38, "gamma": 89.95}, "sites": [["Ni", "2i", 0.2503, 0.2501, 0.0003], ["Br", "2i", 0.3965, 0.6808, 0.5129], ["Cl", "2i", 0.2124, 0.5569, 0.1429], ["Cl", "2i", 0.286, 0.9447, 0.8559]], "relaxed_in": "r²SCAN+U+rVV10 (U = 2.4 eV on Ni)", "starting_structure": "a calculated one from the Alexandria database"}, "values": {"band_gap_eV": 2.29, "gap_type": "indirect, but nearly direct", "valence_top_at": "zone-boundary point k = (0, 0.5, 0.5)", "conduction_bottom_at": "zone-boundary point k = (0, 0.5, 0)", "least_direct_gap_eV": 2.31, "least_direct_gap_at": "zone-boundary point k = (0, 0.5, 0.5)", "sizes_of_the_largest_moments_within_atomic_spheres_μB": {"Ni": 1.68, "Cl": 0.14}}, "ground_state": {"method": "r²SCAN+U+rVV10", "program": "dft", "energy_above_hull_meV_per_atom": 52, "band_gap_eV": 1.29, "magnetic_order": "ferromagnetic", "kind_of_order_is_decided_in_this_method": false}, "notes_on_the_results": {"notes": ["Both edges belong to the majority spin.", "The remaining notes are on the crystal's structure and ground state.", "The crystal's relaxation began in space group P1 with 8 atoms in the primitive cell, and ended within 0.03 Å of the higher symmetry of space group P-1.", "The magnetic order is undecided, since the lowest states are too close to rank with confidence."]}, "run_times": {"this_property": ["HSE06 single point with band energies (8 atoms, 36 k-points, bands at 4 k-points, spin-polarised): 47 s on 16 vCPUs (Intel Xeon)."]}}